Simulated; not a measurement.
{"material": "VAu₂ on diamond(111)", "family": "contacts to diamond", "design": {"semiconductor": "diamond", "face": "(111)", "contact": "VAu2", "termination": null}, "name": "VAu₂ on diamond(111)", "semiconductor": "diamond", "semiconductor_face": "(111)", "contact": "VAu2", "contact_structure": "relaxed from COD 1510476", "contact_space_group": "Cmcm", "spin": "none, so any magnetic order is left out", "terminating_element": null, "segregated_element": null, "method": "Periodic cells of alternating semiconductor and contact, each with two interfaces and its own orientation of the contact, which takes the strain. The learned potential PET-MAD chose each cell's endings and arrangement. Our DFT code then relaxed all but the semiconductor's middle in r²SCAN (PAW, 480 eV). A barrier joins r²SCAN's Fermi level to the bulk's HSE06 band edges through the electrostatic potential in that middle, with spin–orbit coupling in the valence edge. It and the interface energy are means of the cell's two interfaces. The interface energy is against the bulk semiconductor and the strained contact, whose strain energy is the learned potential's, at the chemical potentials given, which are in the middle of any range that is left free, and against the pure element for any added atoms. That with no reservoir has each cell at the potentials that favour it least, of those that the two crystals allow. A relaxation has settled once its forces are under 0.12 eV/Å and the next step promises under 0.03 eV, or once they are under 0.35 eV/Å and two steps have gained under 0.03 eV.", "check_against_measurements": {"summary": "This method failed its comparison with measurements on such contacts. Against published hole barriers of 38 contacts on bare or terminated diamond, it was 0.62 eV off (root mean square), and 0.31 eV too high on average. The difference between two contacts or terminations was 0.66 eV off, which ties with the 0.67 eV of predicting none. Compounds and interface energies are unchecked. That comparison came before terminated faces were made to keep their order, and a rerun of most of those cases was no better. The calculated gap is 5.30 eV, against a measured 5.47 (as quoted by Baumann and Nemanich, Journal of Applied Physics 83, 2072, 1998). So these values are this method's, and aren't known to be a real contact's.", "properties": {}}, "notes": ["every interface is clean and at 0 K; the search lets the outer 3 to 4 Å of each crystal mix, which for a reactive metal can take up most or all of the contact, as that may be only 11 Å thick", "the search is short and can miss the lowest arrangement, and the barriers have no image lowering or band bending", "the k-mesh is shifted to leave out the zone's centre, so states at a band's very edge aren't sampled; a negative barrier means that the Fermi level lies in the band, and its size is rough", "VASP supplied the band edges' small steps from the k-mesh to the true extrema, and the spin–orbit shift"], "electron_barrier_eV": 3.72, "hole_barrier_eV": 1.57, "hse06_band_gap_eV": 5.3, "interface_energy_J_per_m2": 2.6, "interface_energy_with_no_reservoir_J_per_m2": 2.6, "values_are": "means over the cells", "cells_without_a_result": 0, "barrier_standard_error_eV": 0.1, "barrier_standard_error_is": "from the 0.14 eV by which such a contact's cells usually scatter", "chemical_potentials_against_the_elements_eV": {"C": 0.0, "V": 0.02, "Au": 0.02}, "cells": [{"contact_face": "(100)", "contact_strains_percent": [3.1, -6.1], "area_angstrom2": 22.0, "formula": "C72Au12V8", "electron_barrier_eV": 3.66, "hole_barrier_eV": 1.64, "interface_energy_J_per_m2": 2.7, "k_mesh": [6, 6, 1], "largest_force_eV_per_angstrom": 0.207, "relaxation_settled": true, "thickest_mixed_layer_angstrom": 0.0, "contact_atoms": 20, "contact_atoms_over_3.6_angstrom_from_the_semiconductors": 12, "structure_from_the_learned_potential": {"lattice_angstrom": [[0.0, 4.361, 0.0], [-5.035, 0.0, 0.0], [-2.514, -1.342, 33.197]], "species": ["Au", "Au", "Au", "Au", "V", "V", "C", "C", "C", "C", "C", "C", "C", "C", "C", "C", "C", "C", "C", "C", "C", "C", "C", "C", "C", "C", "C", "C", "C", "C", "C", "C", "C", "C", "C", "C", "C", "C", "C", "C", "C", "C", "C", "C", "C", "C", "C", "C", "C", "C", "C", "C", "C", "C", "C", "C", "C", "C", "C", "C", "C", "C", "C", "C", "C", "C", "C", "C", "C", "C", "C", "C", "C", "C", "C", "C", "C", "C", "V", "V", "Au", "Au", "Au", "Au", "V", "V", "Au", "Au", "Au", "Au", "V", "V"], "cartesian_positions_angstrom": [[-4.039, 3.574, -13.025], [-2.252, 1.393, -13.018], [-4.803, 1.394, -11.428], [-1.486, 3.574, -11.422], [-3.878, 3.594, -10.114], [-2.416, 1.409, -10.113], [-5.017, 2.921, -8.477], [-1.283, 0.738, -8.471], [-3.774, 0.71, -8.465], [-2.525, 2.892, -8.465], [-0.003, 1.461, -8.022], [-1.259, 3.638, -8.019], [-2.528, 1.442, -7.945], [-3.773, 3.62, -7.945], [-0.006, 1.454, -6.431], [-1.264, 3.638, -6.428], [-2.522, 1.456, -6.399], [-3.772, 3.639, -6.401], [-0.006, 4.364, -5.913], [-1.258, 2.187, -5.915], [-2.514, 4.363, -5.898], [-3.786, 2.183, -5.91], [-1.251, 2.184, -4.368], [-5.035, 0.002, -4.362], [-2.514, 4.364, -4.358], [-3.775, 2.18, -4.368], [-3.775, 0.733, -3.849], [0.004, 2.908, -3.85], [-1.256, 0.733, -3.849], [-2.512, 2.907, -3.854], [-3.777, 0.727, -2.313], [0.0, 2.907, -2.313], [-1.259, 0.727, -2.313], [-2.518, 2.907, -2.313], [-2.518, 1.454, -1.799], [-3.777, 3.634, -1.799], [0.0, 1.454, -1.799], [-1.259, 3.634, -1.799], [-2.518, 1.454, -0.257], [-3.777, 3.634, -0.257], [0.0, 1.454, -0.257], [-1.259, 3.634, -0.257], [-1.259, 2.18, 0.257], [-2.518, 4.361, 0.257], [-3.777, 2.18, 0.257], [0.0, 4.361, 0.257], [-1.259, 2.18, 1.799], [-2.518, 4.361, 1.799], [-3.777, 2.18, 1.799], [0.0, 4.361, 1.799], [0.0, 2.907, 2.313], [-1.259, 0.727, 2.313], [-2.518, 2.907, 2.313], [-3.777, 0.727, 2.313], [0.002, 2.905, 3.849], [-1.248, 0.725, 3.85], [-2.52, 2.91, 3.848], [-3.766, 0.724, 3.853], [-2.505, 1.457, 4.354], [-3.779, 3.634, 4.369], [0.008, 1.451, 4.364], [-1.257, 3.631, 4.364], [-3.776, 3.628, 5.909], [-2.51, 1.452, 5.898], [0.002, 1.448, 5.913], [-1.255, 3.625, 5.912], [-3.769, 2.174, 6.399], [-2.517, 4.357, 6.397], [-1.255, 2.174, 6.429], [0.002, 4.356, 6.427], [-2.523, 0.006, 7.945], [-3.769, 2.18, 7.945], [-1.262, 2.17, 8.018], [-0.002, 4.342, 8.018], [-3.772, 0.731, 8.46], [-1.278, 0.708, 8.472], [-2.527, 2.917, 8.458], [-5.014, 2.879, 8.47], [-2.415, 0.038, 10.112], [-3.876, 2.216, 10.115], [-1.485, 2.234, 11.419], [-4.8, 0.053, 11.427], [-2.249, 0.057, 13.016], [-4.037, 2.237, 13.019], [-4.914, 0.055, 14.422], [-1.373, 2.236, 14.421], [-4.051, 2.235, 15.806], [-2.239, 0.054, 15.806], [-1.531, 2.234, 17.385], [-4.755, 0.054, 17.389], [-2.395, 0.054, 18.774], [-3.888, 2.235, 18.776]]}, "structure_relaxed_in_r2scan": {"lattice_angstrom": [[0.0, 4.361, 0.0], [-5.035, 0.0, 0.0], [-2.52, -1.288, 33.106]], "species": ["Au", "Au", "Au", "Au", "V", "V", "C", "C", "C", "C", "C", "C", "C", "C", "C", "C", "C", "C", "C", "C", "C", "C", "C", "C", "C", "C", "C", "C", "C", "C", "C", "C", "C", "C", "C", "C", "C", "C", "C", "C", "C", "C", "C", "C", "C", "C", "C", "C", "C", "C", "C", "C", "C", "C", "C", "C", "C", "C", "C", "C", "C", "C", "C", "C", "C", "C", "C", "C", "C", "C", "C", "C", "C", "C", "C", "C", "C", "C", "V", "V", "Au", "Au", "Au", "Au", "V", "V", "Au", "Au", "Au", "Au", "V", "V"], "cartesian_positions_angstrom": [[-4.054, 3.546, -13.009], [-2.231, 1.366, -13.009], [-4.79, 1.37, -11.453], [-1.496, 3.55, -11.451], [-3.888, 3.574, -10.116], [-2.398, 1.39, -10.113], [-5.024, 2.918, -8.472], [-1.264, 0.737, -8.47], [-3.763, 0.72, -8.471], [-2.524, 2.901, -8.468], [0.004, 1.461, -8.037], [-1.254, 3.642, -8.032], [-2.511, 1.447, -7.952], [-3.778, 3.629, -7.955], [0.003, 1.452, -6.436], [-1.256, 3.638, -6.431], [-2.515, 1.457, -6.4], [-3.77, 3.637, -6.404], [0.003, 4.362, -5.922], [-1.251, 2.186, -5.921], [-2.513, 4.362, -5.912], [-3.777, 2.181, -5.916], [-1.259, 2.186, -4.37], [-5.036, 0.004, -4.373], [-2.513, 4.363, -4.364], [-3.777, 2.18, -4.368], [-3.778, 0.726, -3.856], [0.0, 2.912, -3.858], [-1.254, 0.732, -3.856], [-2.519, 2.909, -3.854], [-3.777, 0.727, -2.313], [0.0, 2.907, -2.313], [-1.259, 0.727, -2.313], [-2.518, 2.907, -2.313], [-2.518, 1.454, -1.799], [-3.777, 3.634, -1.799], [0.0, 1.454, -1.799], [-1.259, 3.634, -1.799], [-2.518, 1.454, -0.257], [-3.777, 3.634, -0.257], [0.0, 1.454, -0.257], [-1.259, 3.634, -0.257], [-1.259, 2.18, 0.257], [-2.518, 4.361, 0.257], [-3.777, 2.18, 0.257], [0.0, 4.361, 0.257], [-1.259, 2.18, 1.799], [-2.518, 4.361, 1.799], [-3.777, 2.18, 1.799], [0.0, 4.361, 1.799], [0.0, 2.907, 2.313], [-1.259, 0.727, 2.313], [-2.518, 2.907, 2.313], [-3.777, 0.727, 2.313], [0.004, 2.9, 3.859], [-1.26, 0.722, 3.855], [-2.513, 2.91, 3.858], [-3.777, 0.725, 3.853], [-2.517, 1.454, 4.366], [-3.776, 3.633, 4.366], [-0.002, 1.446, 4.373], [-1.251, 3.63, 4.369], [-3.777, 3.634, 5.915], [-2.516, 1.454, 5.912], [0.0, 1.448, 5.924], [-1.255, 3.632, 5.921], [-3.773, 2.178, 6.403], [-2.518, 4.361, 6.401], [-1.259, 2.177, 6.433], [0.002, 4.357, 6.436], [-2.517, 0.002, 7.953], [-3.775, 2.184, 7.956], [-1.259, 2.169, 8.036], [-0.002, 4.348, 8.036], [-3.769, 0.729, 8.472], [-1.269, 0.71, 8.47], [-2.525, 2.913, 8.477], [-5.025, 2.893, 8.472], [-2.401, 0.06, 10.116], [-3.891, 2.238, 10.118], [-1.5, 2.26, 11.456], [-4.792, 0.079, 11.456], [-2.234, 0.083, 13.014], [-4.057, 2.263, 13.014], [-4.881, 0.079, 14.414], [-1.409, 2.259, 14.414], [-4.05, 2.258, 15.793], [-2.239, 0.078, 15.794], [-1.532, 2.261, 17.318], [-4.757, 0.08, 17.318], [-2.362, 0.08, 18.698], [-3.926, 2.26, 18.698]]}}, {"contact_face": "(110)", "contact_strains_percent": [3.6, -6.1], "area_angstrom2": 22.0, "formula": "C72Au14V10", "electron_barrier_eV": 3.79, "hole_barrier_eV": 1.51, "interface_energy_J_per_m2": 2.5, "k_mesh": [6, 6, 1], "largest_force_eV_per_angstrom": 0.296, "relaxation_settled": true, "thickest_mixed_layer_angstrom": 0.0, "contact_atoms": 24, "contact_atoms_over_3.6_angstrom_from_the_semiconductors": 16, "structure_from_the_learned_potential": {"lattice_angstrom": [[0.0, 4.361, 0.0], [-5.035, 0.0, 0.0], [-0.996, -1.295, 36.056]], "species": ["Au", "Au", "Au", "Au", "V", "V", "V", "C", "C", "C", "C", "C", "C", "C", "C", "C", "C", "C", "C", "C", "C", "C", "C", "C", "C", "C", "C", "C", "C", "C", "C", "C", "C", "C", "C", "C", "C", "C", "C", "C", "C", "C", "C", "C", "C", "C", "C", "C", "C", "C", "C", "C", "C", "C", "C", "C", "C", "C", "C", "C", "C", "C", "C", "C", "C", "C", "C", "C", "C", "C", "C", "C", "C", "C", "C", "C", "C", "C", "C", "V", "V", "V", "Au", "Au", "Au", "Au", "Au", "V", "V", "Au", "Au", "Au", "Au", "V", "V", "Au"], "cartesian_positions_angstrom": [[-4.42, 3.528, -13.82], [-1.25, 1.399, -13.436], [-3.718, 1.311, -12.284], [-1.287, 3.649, -11.492], [-3.778, 3.61, -10.273], [-0.073, 1.5, -10.133], [-2.439, 1.499, -10.112], [-5.024, 2.911, -8.482], [-2.528, 2.912, -8.476], [-1.255, 0.734, -8.46], [-3.773, 0.715, -8.458], [-1.257, 3.636, -8.018], [-3.776, 3.626, -7.974], [-2.519, 1.457, -7.962], [-5.028, 1.456, -7.965], [-1.256, 3.634, -6.438], [-2.517, 1.458, -6.412], [-3.773, 3.637, -6.408], [-5.035, 1.455, -6.414], [-2.514, -0.002, -5.914], [-1.255, 2.187, -5.91], [-3.778, 2.186, -5.903], [-5.034, -0.001, -5.916], [-2.516, 0.003, -4.364], [0.001, 0.001, -4.366], [-1.258, 2.182, -4.369], [-3.774, 2.176, -4.363], [-3.775, 0.728, -3.858], [0.004, 2.905, -3.851], [-1.257, 0.728, -3.851], [-2.519, 2.906, -3.851], [-3.777, 0.727, -2.313], [0.0, 2.907, -2.313], [-1.259, 0.727, -2.313], [-2.518, 2.907, -2.313], [-2.518, 1.454, -1.799], [-3.777, 3.634, -1.799], [0.0, 1.454, -1.799], [-1.259, 3.634, -1.799], [-2.518, 1.454, -0.257], [-3.777, 3.634, -0.257], [0.0, 1.454, -0.257], [-1.259, 3.634, -0.257], [-1.259, 2.18, 0.257], [-2.518, 4.361, 0.257], [-3.777, 2.18, 0.257], [0.0, 4.361, 0.257], [-1.259, 2.18, 1.799], [-2.518, 4.361, 1.799], [-3.777, 2.18, 1.799], [0.0, 4.361, 1.799], [0.0, 2.907, 2.313], [-1.259, 0.727, 2.313], [-2.518, 2.907, 2.313], [-3.777, 0.727, 2.313], [0.003, 2.911, 3.856], [-1.258, 0.725, 3.853], [-2.514, 2.909, 3.852], [-3.776, 0.726, 3.849], [-2.521, 1.454, 4.361], [-1.258, 3.636, 4.364], [-3.772, 3.639, 4.361], [-5.031, 1.45, 4.363], [-1.259, 3.637, 5.909], [-2.521, 1.452, 5.908], [-3.779, 3.64, 5.908], [-5.034, 1.451, 5.909], [-2.518, 0.005, 6.414], [-1.257, 2.175, 6.407], [-3.776, 2.178, 6.407], [-5.035, 4.364, 6.434], [-1.264, 2.175, 7.962], [-3.777, 2.178, 7.958], [-2.52, 0.015, 7.981], [0.001, -0.0, 8.012], [-2.52, 2.917, 8.451], [-0.004, 2.897, 8.456], [-3.771, 0.73, 8.475], [-1.265, 0.728, 8.479], [-3.85, 2.145, 10.112], [-1.192, 2.147, 10.13], [-2.518, 0.038, 10.269], [-5.01, 4.357, 11.495], [-2.575, 2.329, 12.289], [-0.008, 2.242, 13.426], [-1.878, 0.114, 13.824], [-4.365, 0.082, 15.14], [-2.746, 2.275, 15.185], [-1.998, 0.087, 16.521], [-0.359, 2.265, 16.509], [-2.786, 2.266, 17.937], [-4.514, 0.086, 18.123], [-1.907, 0.085, 19.548], [-0.268, 2.267, 19.539], [-4.556, 0.074, 20.879], [-2.936, 2.268, 20.915]]}, "structure_relaxed_in_r2scan": {"lattice_angstrom": [[0.0, 4.361, 0.0], [-5.035, 0.0, 0.0], [-0.735, -1.087, 35.996]], "species": ["Au", "Au", "Au", "Au", "V", "V", "V", "C", "C", "C", "C", "C", "C", "C", "C", "C", "C", "C", "C", "C", "C", "C", "C", "C", "C", "C", "C", "C", "C", "C", "C", "C", "C", "C", "C", "C", "C", "C", "C", "C", "C", "C", "C", "C", "C", "C", "C", "C", "C", "C", "C", "C", "C", "C", "C", "C", "C", "C", "C", "C", "C", "C", "C", "C", "C", "C", "C", "C", "C", "C", "C", "C", "C", "C", "C", "C", "C", "C", "C", "V", "V", "V", "Au", "Au", "Au", "Au", "Au", "V", "V", "Au", "Au", "Au", "Au", "V", "V", "Au"], "cartesian_positions_angstrom": [[-4.472, 3.386, -13.819], [-1.21, 1.252, -13.508], [-3.668, 1.165, -12.329], [-1.29, 3.589, -11.535], [-3.78, 3.535, -10.309], [-0.029, 1.51, -10.168], [-2.493, 1.523, -10.117], [-5.027, 2.908, -8.498], [-2.535, 2.914, -8.488], [-1.256, 0.75, -8.488], [-3.78, 0.713, -8.496], [-1.261, 3.643, -8.042], [-3.782, 3.626, -7.967], [-2.516, 1.461, -7.96], [-5.038, 1.462, -7.962], [-1.254, 3.64, -6.445], [-2.519, 1.454, -6.416], [-3.775, 3.636, -6.416], [-5.027, 1.46, -6.412], [-2.516, -0.0, -5.92], [-1.259, 2.186, -5.919], [-3.77, 2.186, -5.905], [-5.032, 0.003, -5.916], [-2.513, 0.002, -4.372], [0.001, 0.001, -4.369], [-1.254, 2.185, -4.369], [-3.774, 2.182, -4.364], [-3.775, 0.728, -3.852], [0.002, 2.909, -3.856], [-1.256, 0.732, -3.857], [-2.513, 2.909, -3.857], [-3.777, 0.727, -2.313], [0.0, 2.907, -2.313], [-1.259, 0.727, -2.313], [-2.518, 2.907, -2.313], [-2.518, 1.454, -1.799], [-3.777, 3.634, -1.799], [0.0, 1.454, -1.799], [-1.259, 3.634, -1.799], [-2.518, 1.454, -0.257], [-3.777, 3.634, -0.257], [0.0, 1.454, -0.257], [-1.259, 3.634, -0.257], [-1.259, 2.18, 0.257], [-2.518, 4.361, 0.257], [-3.777, 2.18, 0.257], [0.0, 4.361, 0.257], [-1.259, 2.18, 1.799], [-2.518, 4.361, 1.799], [-3.777, 2.18, 1.799], [0.0, 4.361, 1.799], [0.0, 2.907, 2.313], [-1.259, 0.727, 2.313], [-2.518, 2.907, 2.313], [-3.777, 0.727, 2.313], [-0.003, 2.91, 3.854], [-1.257, 0.735, 3.855], [-2.518, 2.906, 3.856], [-3.783, 0.725, 3.856], [-2.522, 1.451, 4.368], [-1.258, 3.64, 4.367], [-3.781, 3.631, 4.37], [-5.036, 1.46, 4.367], [-1.261, 3.641, 5.917], [-2.518, 1.452, 5.908], [-3.778, 3.636, 5.919], [-5.04, 1.454, 5.916], [-2.52, 0.002, 6.417], [-1.267, 2.185, 6.414], [-3.774, 2.179, 6.416], [-5.038, 4.362, 6.443], [-1.26, 2.174, 7.963], [-3.783, 2.177, 7.96], [-2.515, 0.011, 7.967], [-0.002, -0.006, 8.04], [-2.518, 2.925, 8.496], [-0.007, 2.89, 8.488], [-3.764, 0.723, 8.485], [-1.271, 0.728, 8.497], [-3.805, 2.114, 10.114], [-1.235, 2.126, 10.169], [-2.52, 0.101, 10.309], [-5.009, 4.403, 11.537], [-2.638, 2.449, 12.329], [-0.064, 2.363, 13.5], [-1.84, 0.229, 13.821], [-4.296, 0.193, 15.163], [-2.679, 2.4, 15.133], [-1.893, 0.161, 16.551], [-0.278, 2.36, 16.487], [-2.693, 2.345, 17.888], [-4.365, 0.169, 18.106], [-1.744, 0.158, 19.505], [-0.128, 2.352, 19.446], [-4.374, 0.127, 20.86], [-2.756, 2.33, 20.832]]}}], "run_times": ["structure search with the learned potential PET-MAD, 3 runs (92 to 106 atoms): 466 to 781 s each on 16 vCPUs (AMD EPYC, Intel Xeon).", "r²SCAN relaxation in our DFT code, 2 runs (92 to 96 atoms): 339 to 375 s each on 16 vCPUs (Intel Xeon).", "r²SCAN single point in our DFT code (92 atoms): 350 s on 16 vCPUs (Intel Xeon).", "r²SCAN single point in our DFT code (96 atoms): 83 s on 16 vCPUs (Intel Xeon)."]}